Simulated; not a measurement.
{"formula": "CoRu3As8", "space_group": "P2/m", "property": "relaxed structure and formation energy", "method": {"name": "r²SCAN", "program": "dft", "known_error": "On compounds other than oxides and halides in our tests, it missed measured formation enthalpies by 0.06 eV per atom and volumes by 1.6% on average. Its competing phases and elements may have used any of our builds. Put on one zero, their energies agreed within 0.13 meV per atom in nine of ten, but about one magnetic run in fifty ended in another state."}, "notes": ["A learned potential took the relaxation's first steps, and DFT finished it. No distortion of lower symmetry was looked for, except any that an order of spins or orbitals brings, so the crystal may be unstable against one.", "The hull is built from a list of measured and predicted phases of these elements, in the same method. Most of those were relaxed by a learned potential and then loosely by DFT, which in a few left the potential's cell as it was.", "In our tests the cohesive energies of 22 transition metals missed by 0.4 eV per atom on average, and a compound carries its elements' errors in proportion.", "The states at the Fermi level are averaged over about 0.1 eV.", "A label such as Ru1 counts that element's sites, in the structure's order.", "Our list of phases has no other structure of this formula, so none was compared.", "r²SCAN puts the magnetic metals Cr, Fe and Co too low in energy beside many of their compounds, so one that has been made can seem unstable, most of all where that element is among its competing phases. In our tests, the formation energies of CoSb, Co₂P, Zr₂Co, HfCo₂, FeGe, FeSi and Cr₃Si lay about 0.1 to 0.2 eV per atom above measured ones, but those of Pt's alloys with Cr or Fe (CrPt₃, FePt, FePt₃ and Fe₃Pt) lay about as far below."], "values": {"formation_energy_eV_per_atom": -0.394, "energy_above_hull_meV_per_atom": 14, "cohesive_energy_eV_per_atom": 4.28, "band_gap_eV": 0.0, "states_at_fermi_level_per_eV_per_atom": 0.09, "unenhanced_sommerfeld_coefficient_mJ_per_K2_per_mol_of_atoms": 0.22, "density_g_per_cm3": 8.07, "volume_Å3_per_atom": 16.49, "magnetic_order": "none", "dimensions_of_bonding": 3, "is_polar": false, "nearest_neighbours_Å": {"Co–As": 2.36, "Ru–As": 2.45}, "neighbours": {"Co": "6 As (2 at 2.36 and 4 at 2.38 Å) [CoAs₆ octahedron, angles 78 to 102°]", "Ru1 and Ru2": "6 As at 2.45 to 2.48 Å and 2 Ru at 3.01 Å [RuAs₆ octahedron, angles 75 to 105°]", "As1 and As4": "3 Ru at 2.45 to 2.47 Å and 1 As at 2.47 to 2.48 Å", "As2": "1 Co at 2.36 Å, 1 As at 2.48 Å and 2 Ru at 2.48 Å", "As3": "2 Co at 2.38 Å, 1 Ru at 2.45 Å and 1 As at 2.51 Å"}, "shortest_distances_of_other_pairs_Å": {"Co–Co": 3.01}, "lowest_mixture_of_other_formulas": [{"formula": "RuAs2", "space_group": "Pnnm", "share_of_atoms": 0.75, "formation_energy_eV_per_atom": -0.451, "structure_is_from": "the Materials Project"}, {"formula": "CoAs2", "space_group": "P2_1/c", "share_of_atoms": 0.25, "formation_energy_eV_per_atom": -0.277, "structure_is_from": "the Materials Project"}], "energy_above_that_mixture_meV_per_atom": 14}, "structure": {"cell": {"a": 5.358, "b": 3.014, "c": 12.252, "beta": 89.99}, "sites": [["Co", "1a", 0, 0, 0], ["Ru", "1c", 0, 0, 0.5], ["Ru", "2n", 0.4971, 0.5, 0.2458], ["As", "2m", 0.1695, 0, 0.3143], ["As", "2m", 0.1705, 0, 0.8226], ["As", "2n", 0.3138, 0.5, 0.0622], ["As", "2n", 0.3297, 0.5, 0.5681]], "relaxed_in": "r²SCAN", "before_relaxation": {"source": "a calculated one, made by putting other elements into a structure from the Materials Project or the Crystallography Open Database and relaxing it with the learned potential PET-OMat", "space_group": "P2/m", "cell": {"a": 5.4, "b": 3.031, "c": 12.339, "beta": 90.1}, "sites": [["Co", "1a", 0, 0, 0], ["Ru", "1c", 0, 0, 0.5], ["Ru", "2n", 0.4969, 0.5, 0.2454], ["As", "2m", 0.17, 0, 0.3154], ["As", "2m", 0.171, 0, 0.8227], ["As", "2n", 0.313, 0.5, 0.0629], ["As", "2n", 0.3296, 0.5, 0.5689]]}}, "notes_on_the_results": {"notes": ["Through its 6 As, Co shares edges with 2 Co, and corners with 8 Ru. Through its 6 As, Ru1 shares edges with 2 Ru, and corners with 8 Ru (Ru–As–Ru 126°). Through its 6 As, Ru2 shares edges with 2 Ru, and corners with 4 Co and 4 Ru (Ru–As–Ru 126°).", "The formation energy is relative to ferromagnetic fcc Co (lower in r²SCAN than its usual form), hcp Ru and black As (not its usual form).", "No lower state came from starting with parallel or opposed spins."]}, "run_times": {"relaxation_and_ground_state": ["r²SCAN single point, 4 runs (12 atoms): from 17 s (160 k-points, light settings) to 23 s (48 k-points, spin-polarised) on 4 vCPUs (AMD EPYC), summing to 80 s.", "r²SCAN single point, 9 runs: from 11 s (12 atoms, 160 k-points, spin-polarised, light settings) to 33 s (24 atoms, 96 k-points, spin-polarised, light settings) on 16 vCPUs (AMD EPYC), summing to 3.1 min.", "r²SCAN relaxation (12 atoms, 180 k-points, 7 steps): 8 s on 16 vCPUs (AMD EPYC).", "r²SCAN single point with band energies (12 atoms, 216 k-points, bands at 300 k-points): 22 s on 16 vCPUs (AMD EPYC).", "Together these used 64 vCPU-minutes."]}}